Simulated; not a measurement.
{"material": "amorphous SiO₂/largely crystalline HfO₂ with an oxide layer of 75% Pa and 25% V", "family": "dipole layers between amorphous silica and largely crystalline hafnia", "design": {"dopant": "V", "codopant": "Pa", "share": 75}, "added_cations_1e14_per_cm2": {"Pa": 5.44, "V": 1.81}, "method": "Learned potentials made this structure. NEP89 quenched the two films, and PET-MAD relaxed them, and then, with every mass set to 25 u, melted the middle of the stack at 5000 K, held it at 3200 K for 4.5 ps, cooled it to 1400 K in 9 ps and then to 100 K, and relaxed it. r²SCAN at 500 eV (PAW, Γ point, dipole correction) then relaxed it for up to 12 steps, towards 0.12 eV/Å. Atoms tagged 0 stayed where the potentials put them, and those tagged 2 moved as one body. The undoped stacks' and crystalline oxides' values were calculated beforehand in the DFT code, with the same PAW files. A threshold shift is the vacuum step of a blank, which is the same stack with a layer of HfO₂, less this stack's.", "check_against_measurements": "This method missed its check: for six elements, differences between mean shifts were 0.32 V off, where 0.25 was allowed and predicting no change gives 0.44. That supports a large change's direction, and not its size. The other quantities are unchecked. No measured shift was compared for Pa. No measured shift was compared for V.", "limits": "There is no silicon channel, gate metal or fixed charge, and the layer was put at the interface by hand. The potentials have no explicit long-range electrostatics. PET-MAD's energies favour large dipoles more than r²SCAN's do, so it probably exaggerates differences between layers. The slab's free faces can set its gap. The melt's height is fixed by an assumed volume for each oxide, which the added thickness mostly repeats.", "note": "This is one small glass. Its step scatters from glass to glass by 0.6 to 1.2 V, depending on the layer, so only the mean of many is a prediction. A state's shares are as the DFT code divides it among the atoms, and another division would give other shares.", "zero_of_the_shifts": "The blank only adds HfO₂ to HfO₂, which should shift nothing, yet its vacuum step lies 0.26 ± 0.05 V from that of the stack with no layer, for an unknown cause. So the zero of these shifts is unsure by about that much, and those from the blank were mostly more negative than the measured ones.", "threshold_shift_of_all_cells_V": {"mean": -0.267, "standard_error": 0.06, "cells": 127, "mean_from_the_stack_with_no_layer": -0.001}, "r2SCAN": {"vacuum_step_hafnia_less_silica_eV": -0.415, "slab_gap_eV": 2.935, "highest_filled_state_shares": {"O": 0.95, "Si": 0.0, "Hf": 0.05, "Pa": 0.0, "V": 0.0}, "lowest_empty_state_shares": {"O": 0.19, "Si": 0.0, "Hf": 0.02, "Pa": 0.4, "V": 0.39}, "threshold_shift_V": -1.407, "largest_force_left_eV_per_angstrom": 0.115, "dopants": {"Pa": {"effective_coordination_number": 5.49, "oxygen_bond_angstrom": 2.176, "share_of_its_oxygens_on_Si": 0.32, "share_of_its_oxygens_on_Hf": 0.4}, "V": {"effective_coordination_number": 3.91, "oxygen_bond_angstrom": 1.708, "share_of_its_oxygens_on_Si": 0.12, "share_of_its_oxygens_on_Hf": 0.62}}, "Si_O_Si_bridges": 41, "oxygens_on_one_Si": 14, "O_O_bonds": 0}, "structure_from_the_learned_potentials": {"cell_angstrom": [10.5, 10.5, 30.0], "elements": "O O Si O O O O O O Si Si Si Si O O Si O Si O O O Si Si O O Si O O Si O O O O Si O Si Si O O Si O O O O O O O O Si O O O Si O O O O Si Si Si Si O Si Si O O O O O Si O O Hf O O Hf O Hf Hf O O O Hf Hf O O Hf O Hf O Hf O O O Hf O Hf O O O O O Hf O O O O O O O O O O O O O O O O Hf O O Hf Hf O O O Hf O O Hf Hf O O O Hf O O Hf Hf O Hf Hf Hf O O O O O Pa O Pa O O V O O Pa O O O O Pa V O O O O O O Pa Pa", "tags": "1100100101001000111011101110101010011110011010010110010101100001001110102121212121212111222222121111122122221112111121111112112222112222122121221111111111111111111111111111", "positions_angstrom": [[3.082, 4.675, 16.451], [4.636, 8.187, 10.045], [0.344, 5.976, 6.269], [9.718, 9.804, 5.458], [3.729, 1.592, 9.463], [4.152, 6.838, 7.956], [7.251, 0.693, 5.342], [6.457, 0.951, 12.118], [0.529, 8.757, 7.576], [7.147, 10.26, 11.368], [0.458, 9.596, 8.949], [3.5, 6.407, 6.529], [7.94, 6.233, 12.12], [6.832, 5.11, 6.819], [0.654, 3.058, 8.001], [5.507, 4.121, 6.688], [6.996, 10.44, 9.777], [9.639, 8.868, 11.495], [8.237, 5.283, 9.295], [6.113, 8.684, 7.962], [1.4, 2.009, 10.477], [4.461, 3.102, 9.588], [9.286, 4.425, 10.265], [4.323, 5.068, 6.072], [8.973, 7.424, 11.684], [3.24, 1.123, 13.352], [6.963, 3.229, 13.101], [5.189, 3.599, 8.196], [0.294, 2.141, 9.287], [5.562, 2.706, 5.816], [7.982, 6.219, 13.726], [8.28, 10.356, 7.545], [5.529, 3.01, 10.826], [6.818, 10.139, 8.229], [4.544, 0.043, 5.426], [2.541, 0.812, 10.288], [4.662, 0.733, 17.484], [6.415, 8.93, 11.827], [9.861, 8.96, 9.877], [5.759, 1.071, 5.979], [3.595, 9.379, 7.576], [6.463, 6.434, 11.41], [7.3, 1.506, 15.014], [9.48, 6.137, 7.199], [1.952, 9.81, 9.852], [8.721, 3.647, 7.55], [3.735, 7.748, 5.567], [2.086, 7.004, 11.458], [0.486, 8.895, 5.942], [9.442, 2.774, 9.975], [8.585, 4.796, 11.67], [1.92, 6.02, 6.747], [4.563, 8.34, 8.38], [8.676, 10.123, 11.831], [1.916, 9.595, 5.498], [3.362, 4.195, 10.066], [0.292, 7.362, 5.373], [5.459, 7.72, 11.418], [5.824, 2.4, 12.304], [8.717, 0.44, 6.074], [3.476, 9.358, 5.948], [0.119, 4.393, 5.79], [10.071, 3.192, 6.785], [8.01, 2.725, 14.246], [9.642, 1.796, 6.072], [0.574, 0.648, 8.572], [4.444, 7.579, 12.68], [3.348, 10.143, 14.026], [3.036, 0.504, 11.8], [8.234, 5.179, 7.686], [4.435, 2.268, 16.938], [5.866, 0.78, 7.575], [6.57, 5.884, 23.131], [0.583, 8.193, 17.153], [4.822, 6.998, 22.84], [2.593, 8.673, 17.729], [6.569, 4.511, 24.603], [4.892, 4.985, 20.324], [1.323, 3.22, 24.231], [2.996, 0.064, 21.014], [3.072, 4.512, 24.602], [0.678, 10.415, 15.369], [8.322, 8.471, 24.227], [6.947, 1.89, 19.521], [1.324, 9.726, 22.644], [9.729, 1.69, 17.008], [8.219, 4.616, 20.57], [10.039, 5.47, 20.985], [3.07, 5.884, 23.129], [3.071, 9.761, 24.603], [10.071, 0.638, 23.127], [10.071, 4.514, 24.604], [3.072, 2.07, 24.658], [6.572, 7.32, 24.656], [1.193, 9.512, 20.52], [1.323, 4.475, 22.647], [0.558, 2.168, 15.342], [6.609, 5.861, 21.046], [5.559, 5.753, 18.548], [6.436, 8.641, 20.298], [3.96, 7.496, 16.791], [8.32, 4.476, 22.648], [8.322, 3.22, 24.231], [8.106, 8.203, 18.499], [10.072, 2.072, 24.655], [3.07, 7.32, 24.654], [4.822, 1.749, 22.841], [10.072, 7.323, 24.655], [6.645, 0.541, 21.038], [10.015, 0.349, 20.904], [3.34, 10.412, 17.156], [8.32, 9.725, 22.643], [5.022, 0.991, 19.095], [7.082, 2.606, 17.624], [8.217, 4.003, 15.285], [2.463, 7.23, 14.531], [8.321, 7.0, 22.84], [3.109, 5.661, 21.016], [3.409, 3.913, 19.124], [7.904, 0.77, 16.698], [0.505, 9.186, 12.263], [6.246, 3.494, 20.372], [10.346, 1.551, 19.04], [6.571, 0.635, 23.131], [2.02, 8.056, 19.506], [8.74, 2.782, 19.932], [10.071, 9.764, 24.597], [1.322, 8.471, 24.227], [4.821, 9.722, 22.646], [1.323, 1.752, 22.84], [8.331, 9.415, 20.334], [1.386, 4.718, 20.322], [4.822, 4.473, 22.645], [6.572, 2.07, 24.657], [6.572, 9.762, 24.602], [4.822, 8.468, 24.23], [9.962, 8.245, 20.213], [8.321, 1.751, 22.84], [3.071, 0.635, 23.131], [9.894, 6.902, 18.47], [1.321, 7.0, 22.839], [4.873, 9.991, 20.545], [10.07, 5.886, 23.131], [4.822, 3.219, 24.229], [0.855, 5.624, 18.675], [2.023, 1.975, 13.963], [1.065, 10.492, 18.8], [8.306, 0.379, 18.867], [0.532, 5.129, 12.999], [9.886, 5.652, 14.71], [8.696, 9.525, 16.079], [7.041, 4.808, 16.93], [8.345, 5.428, 18.739], [0.949, 2.872, 19.949], [10.307, 9.044, 15.746], [6.59, 6.857, 16.341], [9.552, 2.299, 13.996], [6.043, 7.935, 18.024], [0.336, 4.897, 10.24], [5.551, 4.607, 15.503], [9.224, 6.263, 16.583], [3.473, 4.977, 13.26], [4.101, 6.053, 14.95], [3.132, 3.362, 17.472], [10.351, 7.937, 14.485], [6.015, 10.389, 17.052], [1.732, 2.467, 17.239], [0.527, 4.152, 15.527], [4.485, 2.161, 13.197], [4.334, 8.829, 18.992], [2.456, 8.559, 12.777], [2.027, 4.866, 11.618]]}, "structure_after_r2SCAN": {"cell_angstrom": [10.5, 10.5, 30.0], "elements": "O O Si O O O O O O Si Si Si Si O O Si O Si O O O Si Si O O Si O O Si O O O O Si O Si Si O O Si O O O O O O O O Si O O O Si O O O O Si Si Si Si O Si Si O O O O O Si O O Hf O O Hf O Hf Hf O O O Hf Hf O O Hf O Hf O Hf O O O Hf O Hf O O O O O Hf O O O O O O O O O O O O O O O O Hf O O Hf Hf O O O Hf O O Hf Hf O O O Hf O O Hf Hf O Hf Hf Hf O O O O O Pa O Pa O O V O O Pa O O O O Pa V O O O O O O Pa Pa", "tags": "1100100101001000111011101110101010011110011010010110010101100001001110102121212121212111222222121111122122221112111121111112112222112222122121221111111111111111111111111111", "positions_angstrom": [[2.633, 4.675, 16.18], [4.567, 8.254, 10.037], [0.344, 5.976, 6.269], [9.718, 9.804, 5.458], [3.606, 1.585, 9.363], [4.152, 6.838, 7.956], [7.251, 0.693, 5.342], [6.283, 0.894, 12.067], [0.529, 8.757, 7.576], [7.06, 10.213, 11.382], [0.458, 9.596, 8.949], [3.5, 6.407, 6.529], [7.777, 6.173, 11.96], [6.832, 5.11, 6.819], [0.654, 3.058, 8.001], [5.507, 4.121, 6.688], [6.978, 10.396, 9.785], [9.527, 8.804, 11.461], [8.174, 5.267, 9.285], [6.113, 8.684, 7.962], [1.316, 2.009, 10.488], [4.335, 3.102, 9.517], [9.185, 4.353, 10.233], [4.323, 5.068, 6.072], [8.806, 7.368, 11.531], [3.044, 1.076, 13.345], [6.723, 3.214, 12.99], [5.189, 3.599, 8.196], [0.245, 2.137, 9.272], [5.562, 2.706, 5.816], [7.712, 6.147, 13.561], [8.28, 10.356, 7.545], [5.348, 2.948, 10.777], [6.818, 10.139, 8.229], [4.544, 0.043, 5.426], [2.458, 0.825, 10.241], [4.119, 0.654, 17.319], [6.348, 8.866, 11.839], [9.819, 8.997, 9.858], [5.759, 1.071, 5.979], [3.595, 9.379, 7.576], [6.337, 6.381, 11.195], [6.939, 1.405, 14.852], [9.48, 6.137, 7.199], [1.909, 9.778, 9.871], [8.721, 3.647, 7.55], [3.735, 7.748, 5.567], [2.052, 6.965, 11.261], [0.486, 8.895, 5.942], [9.352, 2.71, 9.928], [8.464, 4.718, 11.63], [1.92, 6.02, 6.747], [4.563, 8.34, 8.38], [8.586, 10.064, 11.862], [1.916, 9.595, 5.498], [3.211, 4.17, 9.97], [0.292, 7.362, 5.373], [5.386, 7.685, 11.374], [5.605, 2.331, 12.246], [8.717, 0.44, 6.074], [3.476, 9.358, 5.948], [0.119, 4.393, 5.79], [10.071, 3.192, 6.785], [7.691, 2.637, 14.156], [9.642, 1.796, 6.072], [0.574, 0.648, 8.572], [4.378, 7.49, 12.624], [3.208, 10.078, 13.938], [2.912, 0.501, 11.757], [8.234, 5.179, 7.686], [3.989, 2.194, 16.743], [5.866, 0.78, 7.575], [5.959, 5.676, 23.002], [-0.017, 8.074, 17.032], [4.211, 6.79, 22.71], [1.965, 8.684, 17.633], [5.958, 4.303, 24.474], [4.327, 4.891, 20.139], [0.712, 3.013, 24.102], [2.381, -0.094, 20.888], [2.461, 4.304, 24.472], [0.233, 10.245, 15.24], [7.711, 8.263, 24.097], [6.378, 1.756, 19.36], [0.713, 9.518, 22.515], [9.284, 1.505, 16.887], [7.633, 4.442, 20.463], [9.446, 5.282, 20.871], [2.459, 5.676, 22.999], [2.46, 9.553, 24.474], [9.46, 0.43, 22.998], [9.46, 4.306, 24.474], [2.461, 1.863, 24.528], [5.961, 7.113, 24.526], [0.595, 9.325, 20.412], [0.712, 4.267, 22.518], [0.198, 1.965, 15.246], [6.036, 5.693, 20.928], [5.064, 5.736, 18.415], [5.78, 8.514, 20.097], [3.357, 7.47, 16.703], [7.709, 4.268, 22.519], [7.711, 3.012, 24.101], [7.465, 8.04, 18.343], [9.461, 1.864, 24.526], [2.46, 7.112, 24.524], [4.211, 1.541, 22.711], [9.461, 7.116, 24.525], [6.067, 0.394, 20.887], [9.415, 0.159, 20.757], [2.78, 10.382, 16.96], [7.709, 9.517, 22.514], [4.437, 0.906, 18.938], [6.635, 2.479, 17.48], [7.843, 3.903, 15.198], [2.267, 7.315, 14.225], [7.71, 6.792, 22.71], [2.516, 5.466, 20.866], [2.921, 3.836, 18.857], [7.411, 0.657, 16.572], [0.39, 9.012, 12.274], [5.649, 3.38, 20.132], [9.765, 1.365, 18.957], [5.96, 0.427, 23.001], [1.447, 7.916, 19.378], [8.167, 2.599, 19.858], [9.46, 9.556, 24.467], [0.712, 8.263, 24.098], [4.21, 9.514, 22.516], [0.712, 1.544, 22.711], [7.697, 9.242, 20.178], [0.778, 4.576, 20.183], [4.211, 4.265, 22.516], [5.961, 1.863, 24.527], [5.961, 9.554, 24.472], [4.211, 8.26, 24.1], [9.346, 8.088, 20.052], [7.71, 1.544, 22.71], [2.46, 0.427, 23.002], [9.287, 6.772, 18.327], [0.71, 6.793, 22.709], [4.26, 9.905, 20.404], [9.46, 5.678, 23.002], [4.211, 3.012, 24.1], [0.244, 5.498, 18.545], [1.767, 1.844, 13.952], [0.546, 10.328, 18.675], [7.738, 0.222, 18.712], [0.413, 5.167, 12.953], [9.529, 5.482, 14.575], [8.19, 9.405, 15.896], [6.645, 4.751, 16.808], [7.823, 5.263, 18.642], [0.405, 2.73, 19.736], [9.791, 8.906, 15.594], [5.868, 6.777, 16.127], [9.225, 2.219, 13.866], [5.382, 7.885, 17.836], [0.222, 4.837, 10.192], [5.15, 4.475, 15.477], [8.608, 6.078, 16.439], [3.305, 4.927, 13.165], [3.796, 6.058, 14.879], [2.705, 3.33, 17.211], [9.862, 7.74, 14.397], [5.476, 10.29, 16.91], [1.334, 2.4, 17.022], [0.057, 3.981, 15.408], [4.282, 2.114, 13.167], [3.7, 8.835, 18.821], [2.434, 8.574, 12.519], [1.892, 4.875, 11.567]]}, "run_times": ["melt and quench of 2 cells with the learned potential PET-MAD, 64 runs (172 atoms): 1,989 to 6,439 s each on 4 vCPUs (AMD EPYC, Intel Xeon).", "r²SCAN relaxation, 128 runs (172 atoms): 423 to 2,079 s each on 16 vCPUs (AMD EPYC, Intel Xeon).", "HSE06 single point, 4 runs (172 atoms): 623 to 1,666 s each on 16 vCPUs (AMD EPYC, Intel Xeon)."]}